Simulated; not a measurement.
{"formula": "La2Ir4ZnAs3", "space_group": "P-4m2", "property": "Bader charges", "method": {"name": "r²SCAN, with Bader's analysis of the density", "program": "our DFT code", "known_error": "In our tests on over 100 crystals, our DFT code's and VASP's mean charges of an element differed by 0.01 e in the median, and by about 0.3 e at most, in perchlorates, where our DFT code's match a calculation with all the electrons."}, "notes": ["Sites are numbered by element in the order of the structure's list, and are given only where an element's atoms differ by 0.05 e or more.", "A Bader charge is not an oxidation state: in a salt it's usually smaller, and in an alloy it also counts how the atoms share the space.", "Our own script averages the atoms' charges, and gives any maximum of the density on a bond between two like atoms of a non-metal or metalloid to those atoms.", "Electrons between the atoms, as in an electride, count as an atom's unless the density has a maximum there.", "The values leave out spin–orbit coupling."], "structure": {"cell": {"a": 4.231, "c": 10.316}, "sites": [["La", "2g", 0, 0.5, 0.2556], ["Ir", "1a", 0, 0, 0], ["Ir", "1b", 0.5, 0.5, 0], ["Ir", "2g", 0, 0.5, 0.6298], ["Zn", "1c", 0.5, 0.5, 0.5], ["As", "1d", 0, 0, 0.5], ["As", "2g", 0, 0.5, 0.8641]], "relaxed_in": "r²SCAN", "starting_structure": "a calculated one from the Alexandria database"}, "values": {"mean_charges_e": {"La": 1.62, "Ir": -0.82, "Zn": 0.38, "As": -0.12}, "charges_of_unlike_sites_e": {"Ir1": -0.57, "Ir2": -0.58, "Ir3": -1.06, "As1": -0.2, "As2": -0.08}, "mean_basin_volumes_Å3": {"La": 20.0, "Ir": 20.9, "Zn": 12.2, "As": 16.3}}, "ground_state": {"method": "r²SCAN", "program": "our DFT code", "energy_above_hull_meV_per_atom": 29, "magnetic_order": "none"}, "run_times": {"this_property": ["Our DFT code, r²SCAN single point with Bader charges (10 atoms, 486 k-points): 48 s on 4 vCPUs (AMD EPYC)."]}}